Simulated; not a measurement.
{"title": "On α-AlF₃(01-12) at its fivefold site, BCl₃ hands one Cl to one Al atom, and leaves with one of the surface's halogen atoms", "sort": "barrier of a ligand exchange", "process": "A model of a step in thermal atomic layer etching. Materials and reagents are varied systematically, so this pair needn't be a known or workable etch.", "equation": "F* + BCl₃ → Cl* + BFCl₂", "notation": "A star marks what is bound to the surface. Each gas is the one written molecule, though some would condense or form dimers, as those of Al and Ga do strongly.", "surface": "α-AlF₃(01-12) at its fivefold site. The reacting atom is one of the top Al atoms, chosen for its low coordination. It starts with 5 F as neighbours, of which no F is terminal. Only paths that hand the ligand to that atom were searched.", "series": [{"series": "On fluorides and fluorinated surfaces, BCl₃ hands one Cl to a metal atom, and leaves with one of the surface's halogen atoms", "what_changes": "the surface", "here": "α-AlF₃(01-12) at its fivefold site"}, {"series": "On surfaces of AlF₃, BCl₃ hands one Cl to a metal atom, and leaves with one of the surface's halogen atoms", "what_changes": "the face or the site", "here": "α-AlF₃(01-12) at its fivefold site"}, {"series": "On the fivefold site of the (01-12) face of a trifluoride of corner-sharing octahedra, BCl₃ hands one Cl to a metal atom, and leaves with one of the surface's halogen atoms", "what_changes": "the compound", "here": "AlF₃"}, {"series": "On α-AlF₃(01-12) at its fivefold site, a reagent hands one Cl to one Al atom, and leaves with one of the surface's halogen atoms", "what_changes": "the reagent", "here": "BCl₃"}, {"series": "On α-AlF₃(01-12) at its fivefold site, MCl₃ hands one Cl to one Al atom, and leaves with one of the surface's halogen atoms", "what_changes": "the central atom M", "here": "B"}, {"series": "On α-AlF₃(01-12) at its fivefold site, a compound of B hands one Cl to one Al atom, and leaves with one of the surface's halogen atoms", "what_changes": "the ligands that stay", "here": "BCl₃"}, {"series": "On α-AlF₃(01-12) at its fivefold site, BCl₃ hands one Cl after another to one Al atom", "what_changes": "the number that the atom has already", "here": 0}, {"series": "On α-AlF₃(01-12) at its fivefold site, BL₃ hands one L to one Al atom, and leaves with one of the surface's halogen atoms", "what_changes": "the ligand L", "here": "Cl"}], "method": {"slab": "The slab was cut from the crystal, at r²SCAN+rVV10's lattice, as a stoichiometric and nonpolar one whose ending the learned potential PET-MAD chose. Both its sides were relaxed in r²SCAN+rVV10 before its lowest atoms were held. For this record DFT relaxed all but the 56 held atoms of the slab's 192 (Al₄₈F₁₄₄), in a periodic cell of 13.87 by 13.87 Å at 88° (1.92 nm²) that is 25 Å high.", "dft": "Plane-wave PAW DFT, with a cutoff of 570 eV (around which the plane waves fade out), the Γ point alone, Gaussian smearing of 0.02 eV and a dipole correction. Each gas is one molecule in a box, at the same cutoff. Structures were converged on r²SCAN+rVV10's own forces, to 0.03 eV/Å unless a doubt says otherwise, by our optimiser, in which a learned potential only chooses the next point. Each energy is then a single point with a search for lower electronic states, magnetic ones included. The values in HSE06-D3(BJ), rev-vdW-DF2, RPBE and ωB97M-V are such single points on r²SCAN+rVV10's structures, and not those methods' own minima or saddles. RPBE has no dispersion term, so can put a state that dispersion binds, as it does a large adsorbed molecule, far too high.", "search": "Paths were searched with the potential PET-MAD (PET-MAD-S 1.6, learned from r²SCAN without spin), with D3(BJ) added. From 48 choices of reacting atoms it relaxed 231 poses with the bonds half made, tried to climb from 38 of them to saddles, and drove the bonds from 20 other starts, and found 36 paths, repeats included. The choices were of these sorts: B goes to a terminal F that isn't bonded to that Al atom; B goes to a bridging F of the same Al atom; B goes to a bridging F that isn't bonded to that Al atom. 2 of the lowest paths were then tried in DFT. The record gives one that runs downhill from the gas if there is one, and otherwise the lowest, preferring those without side reactions. Each saddle has a negative curvature in DFT, and was followed down on both sides. A lower path, or another reaction altogether, may exist. Where a path's products lie above its saddle, it was ranked mostly by their energy in the potential. The chosen path began with the reagent's centre already on the anion, so DFT also sought the way there, by drawing that bond apart. The potential also searched for deeper bound states, from about 30 starts in which the ligand had already passed.", "zero_point_terms": "They are harmonic, from the vibrations of 16 atoms at and around the reacting bonds, with all the others held.", "warnings": "The optimiser's points go through the program's interface for dynamics, which can warn of a trajectory's energy whenever the search jumps to an unrelated structure. A real change of electronic state at a given structure shows against its single point, and is then listed as a doubt."}, "known_errors": ["This sort missed our check against the temperatures at which chlorosilanes begin to exchange Cl for F on fluoride powders, which tests only an order. Over 14 cases, the path's highest point over the free reagent in r²SCAN+rVV10 put 16 of 22 like pairs (73%) in the measured order, where the mark was 75% and chance gives 50%. No other reagent or sort of surface was tested. Si(CH₃)₄, which doesn't react, lay above SiCl₄ on 5 of the 5 fluorides that have both values, where the mark was 5 of 6. No single step's measured barrier was found.", "A search with twice the effort and another seed led DFT to a highest saddle or a product over 0.1 eV lower in 8 of 28 repeated cases (by up to 1.19 eV), and to another sort of outcome in 3. On bare oxides alone, it found a lower one in 4 of 7. A finer k-mesh changed 14 cases' energies by 0.003 eV on average (0.4% of their mean size), and by at most 0.01.", "Molecules and crystals passed our check of the changes between like cases, against measured or tabulated enthalpies, which include the vibrations that these energies lack. r²SCAN+rVV10's mean errors, with their shares of the enthalpies' mean size, were 0.17 eV (5%) for 19 sublimations of halides, 0.10 eV (9%) for 13 gaseous dimers and adducts, 0.31 eV (33%) for 9 gas reactions that each exchange two to four F for Cl (half of it from InF₃ alone) and 0.33 eV (35%) for 4 reactions that form gaseous acetylacetonates. In the first two groups its values mostly lie above the enthalpies. On r²SCAN+rVV10's structures the four shares were 4, 8, 50 and 52% in HSE06-D3(BJ); 11, 10, 39 and 46% in rev-vdW-DF2; 43, 42, 41 and 53% in RPBE; 4, 5, 35 and 24% in ωB97M-V.", "Energies are electronic ones, extrapolated to no smearing, with no zero-point, thermal or entropy terms and no spin–orbit coupling. They hold for this slab and coverage, and the slab's size wasn't varied for this case."], "doubts": ["Some of these results are doubtful; see the notes after them."], "reacting_bonds": {"site_and_mechanism": "B goes to a terminal F that isn't bonded to that Al atom", "bonds_to_form": ["Cl194–Al16", "B193–F178"], "bonds_to_break": ["B193–Cl194"], "bonds_free_to_break_or_stay": ["F178–Al18"]}, "outcome": "One saddle was found on the path. This path's largest rise is from the path's start to the products apart. Off this path, a larger rise is the leaving molecule's desorption (with any later settling of the surface), after the exchange, from the most strongly bound state that a separate search found.", "values": [{"quantity": "barrier", "definition": "The energy of the saddle less that of the path's start.", "eV": {"r²SCAN+rVV10": 0.46, "HSE06-D3(BJ)": 0.5, "rev-vdW-DF2": 0.46, "RPBE": 0.42, "ωB97M-V": 0.44}, "agreement": "The slab's 4 methods with dispersion span 0.06 eV, or 13% of r²SCAN+rVV10's value.", "zero_point_term_to_add_eV": {"r²SCAN+rVV10": 0.0}}, {"quantity": "saddle's energy from the gas", "definition": "The energy of the saddle less that of the reactants apart. It's negative where the saddle lies below the gas's level.", "eV": {"r²SCAN+rVV10": -0.62, "HSE06-D3(BJ)": -0.48, "rev-vdW-DF2": -0.35, "RPBE": 0.58, "ωB97M-V": -0.63}, "agreement": "The slab's 4 methods with dispersion agree on the sign, and span 0.28 eV, or 45% of r²SCAN+rVV10's value. RPBE, without dispersion, has the opposite sign to r²SCAN+rVV10.", "zero_point_term_to_add_eV": {"r²SCAN+rVV10": 0.04}}, {"quantity": "reverse barrier", "definition": "The energy of the saddle less that of the path's end.", "eV": {"r²SCAN+rVV10": 0.0, "HSE06-D3(BJ)": -0.01, "rev-vdW-DF2": -0.01, "RPBE": -0.04, "ωB97M-V": 0.01}, "agreement": "The slab's 4 methods with dispersion lie on both sides of zero, and span 0.02 eV.", "zero_point_term_to_add_eV": {"r²SCAN+rVV10": -0.01}}, {"quantity": "largest rise", "definition": "Each method's own largest rise from one state to a later one, between the reactants and the products, among the path's states that it calculated. In r²SCAN+rVV10 it's from the path's start to the products apart.", "eV": {"r²SCAN+rVV10": 0.82, "HSE06-D3(BJ)": 0.69, "rev-vdW-DF2": 0.6, "RPBE": 0.63, "ωB97M-V": 0.77}, "agreement": "The slab's 4 methods with dispersion span 0.22 eV, or 27% of r²SCAN+rVV10's value.", "zero_point_term_to_add_eV": {"r²SCAN+rVV10": -0.02}}, {"quantity": "adsorption energy", "definition": "The energy of the path's start less that of the reactants apart. It's negative where the gas binds. That state is a chemically bound adduct, with B193–F178 formed. Only places near the reacting sites were searched.", "eV": {"r²SCAN+rVV10": -1.08, "HSE06-D3(BJ)": -0.98, "rev-vdW-DF2": -0.8, "RPBE": 0.17, "ωB97M-V": -1.07}, "agreement": "The slab's 4 methods with dispersion agree on the sign, and span 0.28 eV, or 26% of r²SCAN+rVV10's value. RPBE, without dispersion, has the opposite sign to r²SCAN+rVV10.", "zero_point_term_to_add_eV": {"r²SCAN+rVV10": 0.03}}, {"quantity": "reaction energy", "definition": "The energy of the products apart less that of the reactants apart. It's negative where the step releases energy. The surface after was relaxed from this path's end, and may not be in its lowest form.", "eV": {"r²SCAN+rVV10": -0.25, "HSE06-D3(BJ)": -0.29, "rev-vdW-DF2": -0.21, "RPBE": -0.12, "ωB97M-V": -0.3}, "agreement": "The slab's 4 methods with dispersion agree on the sign, and span 0.09 eV, or 36% of r²SCAN+rVV10's value. RPBE, without dispersion, has the same sign as r²SCAN+rVV10.", "zero_point_term_to_add_eV": {"r²SCAN+rVV10": 0.01}}, {"quantity": "reaction energy before anything leaves", "definition": "The energy of the path's end less that of the reactants apart.", "eV": {"r²SCAN+rVV10": -0.62, "HSE06-D3(BJ)": -0.47, "rev-vdW-DF2": -0.34, "RPBE": 0.63, "ωB97M-V": -0.64}, "agreement": "The slab's 4 methods with dispersion agree on the sign, and span 0.30 eV, or 48% of r²SCAN+rVV10's value. RPBE, without dispersion, has the opposite sign to r²SCAN+rVV10.", "zero_point_term_to_add_eV": {"r²SCAN+rVV10": 0.04}}, {"quantity": "desorption energy of what leaves", "definition": "The energy of the products apart less that of the path's end. It includes the surface's relaxation afterwards, and no barrier to it was searched for.", "eV": {"r²SCAN+rVV10": 0.37, "HSE06-D3(BJ)": 0.18, "rev-vdW-DF2": 0.13, "RPBE": -0.75, "ωB97M-V": 0.33}, "agreement": "The slab's 4 methods with dispersion agree on the sign, and span 0.24 eV, or 65% of r²SCAN+rVV10's value. RPBE, without dispersion, has the opposite sign to r²SCAN+rVV10.", "zero_point_term_to_add_eV": {"r²SCAN+rVV10": -0.03}}, {"quantity": "energy of the deepest bound state that a separate search found", "definition": "From the reactants apart. The potential proposed it, and DFT relaxed it. The way into it wasn't calculated. In it the exchange is done, and the molecule that is to leave is still adsorbed. It has the bonds Al18–Cl194 2.14, Al47–F178 1.85, F178–B193 1.49, F181–B193 1.56, B193–Cl195 1.77 and B193–Cl196 1.77 Å.", "eV": {"r²SCAN+rVV10": -1.49, "HSE06-D3(BJ)": -1.35, "rev-vdW-DF2": -1.14, "RPBE": -0.16, "ωB97M-V": -1.51}, "agreement": "The slab's 4 methods with dispersion agree on the sign, and span 0.37 eV, or 25% of r²SCAN+rVV10's value. RPBE, without dispersion, has the same sign as r²SCAN+rVV10."}, {"quantity": "rise from that state", "definition": "The energy of the leaving gas and the surface after the step, less that state's. It is the leaving molecule's desorption (with any later settling of the surface), after the exchange, from the most strongly bound state that a separate search found. It matters only if the molecule reaches that state. The other values count from the path's own states.", "eV": {"r²SCAN+rVV10": 1.23, "HSE06-D3(BJ)": 1.06, "rev-vdW-DF2": 0.94, "RPBE": 0.04, "ωB97M-V": 1.21}, "agreement": "The slab's 4 methods with dispersion span 0.29 eV, or 24% of r²SCAN+rVV10's value."}], "rate_constants": {"about": "log₁₀ of rates in s⁻¹ over one saddle at one site, by harmonic transition-state theory. Each takes its method's energies, and r²SCAN+rVV10's quantum vibrations of the atoms that the zero-point terms cover, with those under 50 cm⁻¹ raised to that. The spread is that of the methods with dispersion. It isn't the whole error, since tunnelling, other paths, anharmonic motion and the other atoms' entropy are left out. None is given where a barrier is too low for the theory, or from a molecule that the method binds by under 3kT. They haven't been checked against measurements, and aren't rates of growth or etching.", "tables": [{"of": "From the gas over the saddle. It's for a free site and an ideal gas at 1 Torr, and holds while adsorbed molecules mostly desorb again. None is given where they would mostly fill the site. The products lie above this saddle, so the whole step can be far slower.", "rates": [{"celsius": 150, "log10_per_second": {"r²SCAN+rVV10": null, "HSE06-D3(BJ)": null, "rev-vdW-DF2": 3.7, "RPBE": -7.4, "ωB97M-V": null}}, {"celsius": 250, "log10_per_second": {"r²SCAN+rVV10": null, "HSE06-D3(BJ)": 4.4, "rev-vdW-DF2": 3.1, "RPBE": -5.8, "ωB97M-V": null}}, {"celsius": 350, "log10_per_second": {"r²SCAN+rVV10": null, "HSE06-D3(BJ)": 3.8, "rev-vdW-DF2": 2.8, "RPBE": -4.8, "ωB97M-V": null}}]}, {"of": "From the path's start over the saddle. The molecule can desorb instead, so this doesn't rank gases by how readily they react. The products lie above this saddle, so the whole step can be far slower.", "rates": [{"celsius": 150, "log10_per_second": {"r²SCAN+rVV10": 7.3, "HSE06-D3(BJ)": 6.8, "rev-vdW-DF2": 7.3, "RPBE": null, "ωB97M-V": 7.5}, "spread_in_decades": 0.7}, {"celsius": 250, "log10_per_second": {"r²SCAN+rVV10": 8.4, "HSE06-D3(BJ)": 8.0, "rev-vdW-DF2": 8.4, "RPBE": null, "ωB97M-V": 8.6}, "spread_in_decades": 0.6}, {"celsius": 350, "log10_per_second": {"r²SCAN+rVV10": 9.1, "HSE06-D3(BJ)": 8.8, "rev-vdW-DF2": 9.1, "RPBE": null, "ωB97M-V": 9.3}, "spread_in_decades": 0.5}]}]}, "notes": ["Once the gas had left, the ligand moved to another atom, from Al16 to Al18.", "The potential also found a route to the products apart with no saddle, whose top it puts at -0.3 eV, so the gas may be able to leave without crossing this one.", "The bond B193–F178 is already made at the path's start, so the reagent is chemically bound there. A rough scan in DFT found no higher saddle on the way into that adduct."], "states": {"about": "All of these are r²SCAN+rVV10's, unless a key names another method. An atom's number is its place in the cell, and a bonded neighbour is any atom within about 1.3 times the sum of the covalent radii, which at a saddle can be a mere contact. Energies count from the surface before the step, with any arriving gas far away. An imaginary wavenumber is from DFT's curvature along a direction that the optimiser's model gave, so its size is a lower limit. Stiff vibrations are the harmonic ones above 1300 cm⁻¹, of the atoms around the reacting bonds alone. A slab's gap and edges are those of the whole thin slab at its k-points, surface states and underside included, so they aren't the material's own. Where a molecule has no bound empty level, its LUMO is a state of its box. The dipole is the whole cell's, and is positive where its positive end is on top.", "in_order": [{"state": "the surface before the step", "is": "a minimum", "lengths_Å": {"F178–Al18": 1.66}, "bonded_neighbours_Å": {"Al16": "F102 1.73, F103 1.75, F101 1.76, F100 1.76, F104 1.76", "Al18": "F178 1.66, F65 1.83, F117 1.84, F105 1.85, F104 1.86, F61 1.90", "F178": "Al18 1.66"}, "bader_charges_e": {"Al16": 2.66, "Al18": 2.66, "F178": -0.87}, "gap_eV": {"r²SCAN+rVV10": 6.76, "HSE06-D3(BJ)": 8.19}, "band_edges_from_the_vacuum_eV": {"r²SCAN+rVV10": {"highest_filled": -10.18, "lowest_empty": -3.42}, "HSE06-D3(BJ)": {"highest_filled": -11.36, "lowest_empty": -3.17}}, "dipole_e_Å": 0.0}, {"state": "the arriving gas", "is": "a molecule of BCl₃", "lengths_Å": {"B193–Cl194": 1.74}, "bonded_neighbours_Å": {"B193": "Cl194 1.74, Cl195 1.74, Cl196 1.74", "Cl194": "B193 1.74"}, "bader_charges_e": {"B193": 2.12, "Cl194": -0.71}, "homo_lumo_gap_eV": {"r²SCAN+rVV10": 5.6, "HSE06-D3(BJ)": 6.52}}, {"state": "the path's start", "is": "a minimum", "energy_eV": -1.08, "lengths_Å": {"Cl194–Al16": 2.36, "B193–F178": 1.52, "B193–Cl194": 1.96, "F178–Al18": 1.8}, "bonded_neighbours_Å": {"Al16": "F103 1.78, F101 1.78, F100 1.79, F102 1.82, F104 1.83, Cl194 2.36", "Al18": "F104 1.78, F178 1.80, F65 1.81, F117 1.81, F105 1.82, F61 1.82", "F178": "B193 1.52, Al18 1.80", "B193": "F178 1.52, Cl195 1.77, Cl196 1.78, Cl194 1.96", "Cl194": "B193 1.96, Al16 2.36"}, "bader_charges_e": {"Al16": 2.64, "Al18": 2.66, "F178": -0.88, "B193": 2.17, "Cl194": -0.7, "sum over the atoms from the gas": 0.05}, "gap_eV": {"r²SCAN+rVV10": 5.1, "HSE06-D3(BJ)": 6.02}, "dipole_e_Å": 0.09}, {"state": "the saddle", "is": "a saddle", "energy_eV": -0.62, "lengths_Å": {"Cl194–Al16": 2.18, "B193–F178": 1.38, "B193–Cl194": 3.17, "F178–Al18": 1.95}, "angles_deg": {"B193–Cl194–Al16": 109, "Cl194–B193–F178": 69, "Al18–F178–B193": 150}, "imaginary_wavenumber_per_cm": 25, "bonded_neighbours_Å": {"Al16": "F101 1.79, F103 1.80, F100 1.81, F104 1.89, F102 1.89, Cl194 2.18", "Al18": "F104 1.74, F61 1.79, F65 1.80, F105 1.80, F117 1.81, F178 1.95", "F178": "B193 1.38, Al18 1.95", "B193": "F178 1.38, Cl195 1.70, Cl196 1.74", "Cl194": "Al16 2.18"}, "bader_charges_e": {"Al16": 2.63, "Al18": 2.66, "F178": -0.88, "B193": 2.26, "Cl194": -0.8}, "gap_eV": {"r²SCAN+rVV10": 4.29, "HSE06-D3(BJ)": 5.2}, "dipole_e_Å": 0.67}, {"state": "the path's end", "is": "a minimum", "energy_eV": -0.62, "lengths_Å": {"Cl194–Al16": 2.17, "B193–F178": 1.37, "B193–Cl194": 3.33, "F178–Al18": 1.97}, "bonded_neighbours_Å": {"Al16": "F101 1.79, F103 1.80, F100 1.81, F104 1.89, F102 1.89, Cl194 2.17", "Al18": "F104 1.74, F61 1.78, F105 1.80, F65 1.80, F117 1.81, F178 1.97", "F178": "B193 1.37, Al18 1.97", "B193": "F178 1.37, Cl195 1.69, Cl196 1.75", "Cl194": "Al16 2.17"}, "bader_charges_e": {"Al16": 2.63, "Al18": 2.66, "F178": -0.88, "B193": 2.26, "Cl194": -0.81}, "gap_eV": {"r²SCAN+rVV10": 4.03, "HSE06-D3(BJ)": 4.96}, "dipole_e_Å": 0.72, "other_bonds_since_the_reactants": "Al17–Cl196 formed"}, {"state": "the surface after the step", "is": "a minimum", "lengths_Å": {"Cl194–Al16": 3.82}, "bonded_neighbours_Å": {"Al16": "F102 1.73, F103 1.75, F100 1.76, F101 1.76, F104 1.77", "Al18": "F65 1.83, F117 1.84, F105 1.84, F104 1.85, F61 1.91, Cl194 2.14", "Cl194": "Al18 2.14"}, "bader_charges_e": {"Al16": 2.66, "Al18": 2.63, "Cl194": -0.81}, "gap_eV": {"r²SCAN+rVV10": 5.26, "HSE06-D3(BJ)": 6.19}, "band_edges_from_the_vacuum_eV": {"r²SCAN+rVV10": {"highest_filled": -8.7, "lowest_empty": -3.43}, "HSE06-D3(BJ)": {"highest_filled": -9.37, "lowest_empty": -3.18}}, "dipole_e_Å": -0.01, "other_bonds_since_the_reactants": "Al18–Cl194 formed"}, {"state": "the leaving gas", "is": "a molecule of BCl₂F", "lengths_Å": {"B193–F178": 1.31}, "stiff_vibrations_per_cm": [1322], "bonded_neighbours_Å": {"F178": "B193 1.31", "B193": "F178 1.31, Cl196 1.74, Cl195 1.74"}, "bader_charges_e": {"F178": -0.84, "B193": 2.27}, "homo_lumo_gap_eV": {"r²SCAN+rVV10": 6.59, "HSE06-D3(BJ)": 7.53}}]}, "structures": {"about": "Positions in Å of the reacting groups and the atoms that hold them, with the vacuum along +z. The minima and saddles are r²SCAN+rVV10's. The slab is periodic in its plane, so two bonded atoms may be printed a cell apart.", "the path's start": "Al16 10.94 3.82 14.74; Al17 7.30 0.42 14.56; Al18 10.86 0.34 14.81; F61 11.04 -0.07 13.04; F65 12.63 0.07 15.06; F100 12.69 4.06 14.41; F101 10.77 5.55 15.10; F102 10.58 4.11 12.99; F103 9.22 3.53 15.03; F104 11.16 2.04 14.39; F105 9.07 0.61 14.61; F117 10.54 -1.40 15.16; F178 10.76 0.70 16.56; B193 10.49 1.70 17.67; Cl194 11.37 3.34 17.02; Cl195 11.38 1.17 19.10; Cl196 8.72 1.89 17.80", "the saddle": "Al16 10.97 3.83 14.86; Al17 7.32 0.41 14.58; Al18 10.87 0.33 14.72; F61 11.10 -0.10 13.00; F65 12.61 0.07 15.12; F100 12.71 4.08 14.42; F101 10.72 5.60 15.05; F102 10.62 4.08 13.02; F103 9.20 3.51 14.97; F104 11.19 2.01 14.42; F105 9.11 0.62 14.54; F117 10.52 -1.41 15.12; F178 10.63 0.52 16.65; B193 9.80 0.70 17.73; Cl194 11.25 3.41 16.98; Cl195 10.49 0.85 19.27; Cl196 8.09 0.50 17.45", "the path's end": "Al16 10.98 3.84 14.86; Al17 7.33 0.40 14.59; Al18 10.87 0.33 14.71; F61 11.11 -0.10 13.00; F65 12.60 0.08 15.14; F100 12.71 4.09 14.40; F101 10.72 5.60 15.04; F102 10.63 4.08 13.02; F103 9.21 3.50 14.97; F104 11.19 2.01 14.41; F105 9.11 0.62 14.50; F117 10.52 -1.40 15.12; F178 10.55 0.55 16.64; B193 9.66 0.63 17.68; Cl194 11.30 3.43 16.97; Cl195 10.23 0.90 19.25; Cl196 7.99 0.25 17.32", "the deeper bound state": "Al16 10.91 3.88 14.53; Al18 10.84 0.40 14.92; Al47 14.32 0.38 14.68; F61 11.05 0.00 13.08; F65 12.61 0.09 15.09; F100 12.65 4.11 14.41; F101 10.79 5.53 15.13; F102 10.50 4.21 12.88; F103 9.28 3.57 15.09; F104 11.19 2.14 14.38; F105 9.05 0.62 14.41; F117 10.52 -1.40 15.14; F178 14.97 0.07 16.39; F181 17.24 0.72 16.45; B193 16.04 0.36 17.38; Cl194 10.43 0.98 16.95; Cl195 15.64 1.83 18.28; Cl196 16.47 -1.14 18.23"}, "notes_on_the_results": {"doubts": ["At the saddle none of the step's own bonds is clearly forming or breaking: each is either well beyond a bond's length or little changed by the unstable mode, in which Cl196 moves most. So it's either a very loose saddle or that of another motion on the way, such as a group's turning. Values that rest on it are this path's, and a better path may lie lower.", "DFT also converged a saddle 0.24 eV lower, on a proposed path that it didn't follow. That may belong to only a part of the step or lead to a poorer product, or the barrier may be that much lower."]}, "run_times": ["search for a molecule's low forms with the learned potential OrbMol-v2, 2 runs (4 atoms): 10 to 11 s each on 8 vCPUs (AMD EPYC).", "search for the step's paths with the learned potential PET-MAD and D3(BJ) (196 atoms): 8,156 s on 16 vCPUs (AMD EPYC).", "r²SCAN+rVV10 relaxation, with the learned potential PET-MAD choosing the steps, 13 runs (192 to 196 atoms): 61 to 511 s each on 16 vCPUs (AMD EPYC, Intel Xeon).", "r²SCAN+rVV10 single point, with a search for lower electronic states, 16 runs (192 to 196 atoms): 74 to 211 s each on 16 vCPUs (AMD EPYC, Intel Xeon).", "r²SCAN+rVV10 relaxation of a molecule in the DFT code, with the learned potential PET-MAD choosing the steps, 3 runs (4 atoms): 17 to 38 s each on 8 vCPUs (AMD EPYC).", "r²SCAN+rVV10 single point of a molecule in the DFT code, with a search for lower electronic states, 5 runs (4 atoms): 17 to 38 s each on 8 vCPUs (AMD EPYC).", "r²SCAN+rVV10 search for saddles and their ends in the DFT code, with the learned potential PET-MAD choosing the steps, 2 runs (196 atoms): 1,428 to 1,664 s each on 16 vCPUs (AMD EPYC, Intel Xeon).", "rev-vdW-DF2 single point of a molecule in the DFT code, with a search for lower electronic states, 4 runs (4 atoms): 12 to 36 s each on 8 vCPUs (AMD EPYC).", "RPBE single point of a molecule in the DFT code, with a search for lower electronic states, 4 runs (4 atoms): 7 to 18 s each on 8 vCPUs (AMD EPYC).", "HSE06-D3(BJ) single point of a molecule in the DFT code, with a search for lower electronic states, 4 runs (4 atoms): 13 to 36 s each on 8 vCPUs (AMD EPYC).", "ωB97M-V single point of a molecule in the DFT code, with a search for lower electronic states, 4 runs (4 atoms): 33 to 93 s each on 8 vCPUs (AMD EPYC).", "rev-vdW-DF2 single point, with a search for lower electronic states, 4 runs (192 to 196 atoms): 48 to 57 s each on 16 vCPUs (AMD EPYC).", "RPBE single point, with a search for lower electronic states, 4 runs (192 to 196 atoms): 38 to 53 s each on 16 vCPUs (AMD EPYC).", "HSE06-D3(BJ) single point, with a search for lower electronic states, 3 runs (192 atoms): 15 to 17 s each on one H200.", "ωB97M-V single point, with a search for lower electronic states, 3 runs (192 atoms): 34 to 45 s each on one H200.", "rev-vdW-DF2 single points on 4 structures in the DFT code, with a search for lower electronic states (196 atoms): 210 s on 16 vCPUs (AMD EPYC).", "RPBE single points on 4 structures in the DFT code, with a search for lower electronic states (196 atoms): 316 s on 16 vCPUs (AMD EPYC).", "HSE06-D3(BJ) single points on 4 structures in the DFT code, with a search for lower electronic states (196 atoms): 61 s on one H200.", "ωB97M-V single points on 4 structures in the DFT code, with a search for lower electronic states (196 atoms): 154 s on one H200.", "r²SCAN+rVV10 force constants by finite differences in the DFT code, 5 runs (192 to 196 atoms): 852 to 2,780 s each on 16 vCPUs (AMD EPYC, Intel Xeon).", "r²SCAN+rVV10 force constants by finite differences in the DFT code, 2 runs (4 atoms): 57 to 74 s each on 8 vCPUs (AMD EPYC).", "search for bound states with the learned potential PET-MAD and D3(BJ) (196 atoms): 570 s on 16 vCPUs (AMD EPYC).", "HSE06-D3(BJ) single point, with a search for lower electronic states (196 atoms): 19 s on one H100.", "ωB97M-V single point, with a search for lower electronic states (196 atoms): 43 s on one H100.", "search for low forms with the learned potential PET-MAD and D3(BJ) (192 atoms): 3,221 s on 16 vCPUs (AMD EPYC).", "r²SCAN+rVV10 relaxation of a molecule in the DFT code, with the learned potential OrbMol-v2 choosing the steps, 2 runs (4 atoms): 14 to 22 s each on 16 vCPUs (AMD EPYC)."]}